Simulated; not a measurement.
{"formula": "Sr2InIrO6", "space_group": "P2_1/c", "property": "magnetic ordering temperature, exchange couplings and magnons", "method": {"name": "r²SCAN fit to collinear orders' energies, with a classical Monte Carlo", "program": "The DFT code and UppASD 6.0.2", "known_error": "On insulators in our tests, it came within a quarter of the measured ordering temperature for 8 of 17, and was mostly too high."}, "notes": ["These values belong to the calculated collinear order, which may well not be the real one, and another order would have others.", "The couplings are from the energies of collinear orders, with the relaxed crystal held. 17 runs were made, in cells of up to 40 atoms. The k-meshes have 36 to 72 points.", "The model leaves out anisotropy, which can hold a collinear order against a small gain.", "The Curie–Weiss temperature is much rougher than an ordering temperature, and can have the wrong sign where couplings compete.", "A coupling's neighbours are the number of such pairs that an atom of its first site has, on average.", "With the same couplings, quantum spins S would have mean-field and Curie–Weiss temperatures (S + 1)/S times as large as these classical ones.", "The values leave out spin–orbit coupling.", "The remaining notes are on the crystal's structure and ground state.", "The magnetic orders were compared without spin–orbit coupling, which is strong on Ir, and can change which is lowest.", "r²SCAN can choose the wrong magnetic order, or give one to a crystal that really has none."], "caution": "Some of these results are doubtful; see the notes after them.", "structure": {"cell": {"a": 5.687, "b": 5.718, "c": 9.832, "beta": 124.75}, "sites": [["Sr", "4e", 0.2568, 0.033, 0.751], ["In", "2a", 0, 0, 0], ["Ir", "2d", 0.5, 0, 0.5], ["O", "4e", 0.1863, 0.0202, 0.2589], ["O", "4e", 0.2673, 0.702, 0.0343], ["O", "4e", 0.3369, 0.2233, 0.0429]], "relaxed_in": "r²SCAN", "starting_structure": "a calculated one from the Alexandria database"}, "values": {"neel_temperature_K": null, "mean_field_temperature_K": null, "curie_weiss_temperature_K": -37, "model_keeps_the_order": false, "magnon_bandwidth_meV": null, "mean_spins_with_what_they_induce_μB": {"Ir": 2.0}, "chief_couplings": [{"pair": "Ir–Ir", "distance_Å": 5.69, "neighbours": 2, "spins": "opposed", "J_meV": -2.58}, {"pair": "Ir–Ir", "distance_Å": 5.72, "neighbours": 2, "spins": "opposed", "J_meV": -2.22}, {"pair": "Ir–Ir", "distance_Å": 5.72, "neighbours": 4, "spins": "half opposed", "J_meV": 0.53}, {"pair": "Ir–Ir", "distance_Å": 8.07, "neighbours": 2, "spins": "parallel", "J_meV": -0.71}, {"pair": "Ir–Ir", "distance_Å": 8.07, "neighbours": 2, "spins": "parallel", "J_meV": -0.32}]}, "ground_state": {"method": "r²SCAN", "program": "dft", "energy_above_hull_meV_per_atom": 4, "magnetic_order": "antiferromagnetic"}, "notes_on_the_results": {"notes": ["They are fitted to E = −Σ J e·e over pairs of unit vectors, so a positive J favours parallel spins. There are 6 couplings, out to 8.1 Å, which take in those of longer bonds. Of the couplings, 1 is too small to tell from none, and taken as none. The fit has no separate term for one bond within that reach, at 8.06 Å, so its coupling is either missing or taken in by others. The fit misses the energies by 0.33 meV per spin, where those energies span 11 meV per spin. So large a misfit could hide weak couplings that matter, so the results are rough.", "All of one atom's couplings add up to: Ir +7.52 meV. In such a sum each counts as positive where it favours this order. In the model, parallel spins lie 8.5 meV per spin above this order, with the structure held.", "Cooled in UppASD, the model ends in a spiral or canted state, 0.74 meV per spin below this order. That gain is 16.5% of the cooled state's energy. In that state the Ir–Ir pairs at 5.72 Å that are opposed in this order have a mean cosine of −0.38, and the Ir–Ir pairs at 8.07 Å that are parallel in this order have a mean cosine of −0.03.", "In a classical Monte Carlo (UppASD) the cooled state orders at 20 K, against 35 K in mean field. Since that state isn't the collinear order that was calculated, neither of its temperatures is given as a value.", "The remaining notes are on the crystal's structure and ground state.", "The ground state's band edges weren't searched for again with spin–orbit coupling, so its gap with that may be too wide.", "Without a U, the gap in r²SCAN of a compound with moments on an open d shell can be several times too narrow.", "By the formula's charges, its Ir has four 5d electrons, and in an octahedron spin–orbit coupling usually leaves such an ion with no moment (J = 0). So the real crystal may well have no moments on Ir, and no order of them. In our tests K₂OsBr₆ and Ba₂YIrO₆ kept their moments even with the coupling, though both are really non-magnetic (Warzanowski et al., doi:10.1103/PhysRevB.108.125120, 2023; and Hammerath et al., arXiv:1707.06027, 2017)."]}, "run_times": {"this_property": ["r²SCAN single point, 17 runs (spin-polarised): from 13 s (20 atoms, 72 k-points) to 30 s (40 atoms, 36 k-points) on 16 vCPUs (AMD EPYC), summing to 5.7 min.", "UppASD, classical Heisenberg Monte Carlo temperature scan with the model's ground state (4 spins and 24 couplings per cell, supercells of some thousands of spins): 1.7 min on 16 vCPUs (AMD EPYC).", "Together these used 2.0 vCPU-hours."]}}